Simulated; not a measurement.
{"series": "Responses to fields and strains: AlN with 8 X on cation sites and 8 Si on cation sites, in a cell of 48 formula units, as a film at +3% strain", "what_changes": "the element X", "about": "These values are gathered from the members' own records, and the series may have further members that aren't given here. A pair of members is compared in the methods that have both. The methods disagree on it if two put it in opposite orders, each by more than any stated margin, and it's otherwise too close to tell if one is within that margin. Signs are counted likewise. A percentage is null where the mean size is within the margin. Agreement between methods doesn't show that they're right.", "quantities": [{"quantity": "the wurtzite phase's static permittivity along c", "methods_and_checks": ["DFT, for one domain at 0 K, from structures that the learned potential PET-MAD proposed. Each functional has its own relaxations. Against measurements, the static permittivity of stress-free cells in r²SCAN+rVV10 had errors of −35 to +15% (9 values) in AlN and its alloys."], "members": [{"member": "Mg", "r²SCAN+rVV10": 9.98, "r²SCAN": 9.98, "PBEsol": 10.79, "LDA": 10.51}, {"member": "Ca", "r²SCAN+rVV10": 10.72, "r²SCAN": 10.8, "PBEsol": 11.56, "LDA": 11.24}, {"member": "Zn", "r²SCAN+rVV10": 10.2, "r²SCAN": 10.23, "PBEsol": 11.01, "LDA": 10.68}], "agreement": {"margin": 0.05, "all methods": {"on_each_member's_sign": {"agree": 3, "disagree": 0}, "on_each_pair's_order": {"agree": 3, "disagree": 0}}, "r²SCAN against r²SCAN+rVV10": {"on_each_member's_sign": {"agree": 3, "disagree": 0}, "on_each_pair's_order": {"agree": 3, "disagree": 0}, "mean_difference": 0.0367, "mean_absolute_difference_as_percent_of_the_mean_size": 0.4, "mean_absolute_difference_in_changes_between_members_as_percent_of_their_mean_size": 10.8}, "PBEsol against r²SCAN+rVV10": {"on_each_member's_sign": {"agree": 3, "disagree": 0}, "on_each_pair's_order": {"agree": 3, "disagree": 0}, "mean_difference": 0.82, "mean_absolute_difference_as_percent_of_the_mean_size": 8.0, "mean_absolute_difference_in_changes_between_members_as_percent_of_their_mean_size": 4.1}, "LDA against r²SCAN+rVV10": {"on_each_member's_sign": {"agree": 3, "disagree": 0}, "on_each_pair's_order": {"agree": 3, "disagree": 0}, "mean_difference": 0.51, "mean_absolute_difference_as_percent_of_the_mean_size": 5.0, "mean_absolute_difference_in_changes_between_members_as_percent_of_their_mean_size": 6.8}}}, {"quantity": "the wurtzite phase's e33, in C/m²", "methods_and_checks": ["DFT, for one domain at 0 K, from structures that the learned potential PET-MAD proposed. Each functional has its own relaxations. Against measurements, the constants e of stress-free cells in r²SCAN+rVV10 had errors of −13 to +24% (14 values) in AlN and its alloys."], "members": [{"member": "Mg", "r²SCAN+rVV10": 2.09, "r²SCAN": 2.02, "PBEsol": 2.2, "LDA": 2.28}, {"member": "Ca", "r²SCAN+rVV10": 1.69, "r²SCAN": 1.61, "PBEsol": 1.84, "LDA": 1.95}, {"member": "Zn", "r²SCAN+rVV10": 1.76, "r²SCAN": 1.7, "PBEsol": 1.86, "LDA": 1.93}], "agreement": {"margin": 0.015, "all methods": {"on_each_member's_sign": {"agree": 3, "disagree": 0}, "on_each_pair's_order": {"agree": 2, "disagree": 1}}, "r²SCAN against r²SCAN+rVV10": {"on_each_member's_sign": {"agree": 3, "disagree": 0}, "on_each_pair's_order": {"agree": 3, "disagree": 0}, "mean_difference": -0.07, "mean_absolute_difference_as_percent_of_the_mean_size": 3.8, "mean_absolute_difference_in_changes_between_members_as_percent_of_their_mean_size": 5.0}, "PBEsol against r²SCAN+rVV10": {"on_each_member's_sign": {"agree": 3, "disagree": 0}, "on_each_pair's_order": {"agree": 3, "disagree": 0}, "mean_difference": 0.12, "mean_absolute_difference_as_percent_of_the_mean_size": 6.5, "mean_absolute_difference_in_changes_between_members_as_percent_of_their_mean_size": 12.5}, "LDA against r²SCAN+rVV10": {"on_each_member's_sign": {"agree": 3, "disagree": 0}, "on_each_pair's_order": {"agree": 2, "disagree": 1}, "mean_difference": 0.207, "mean_absolute_difference_as_percent_of_the_mean_size": 11.2, "mean_absolute_difference_in_changes_between_members_as_percent_of_their_mean_size": 22.5}}}, {"quantity": "the wurtzite phase's d33 with its plane clamped, in pm/V", "methods_and_checks": ["DFT, for one domain at 0 K, from structures that the learned potential PET-MAD proposed. Each functional has its own relaxations. Against measurements, the constants d of stress-free cells in r²SCAN+rVV10 had errors of −22 to +28% (9 values) in AlN and its alloys."], "members": [{"member": "Mg", "r²SCAN+rVV10": 7.91, "r²SCAN": 7.61, "PBEsol": 9.24, "LDA": 9.21}, {"member": "Ca", "r²SCAN+rVV10": 6.79, "r²SCAN": 6.49, "PBEsol": 8.2, "LDA": 8.3}, {"member": "Zn", "r²SCAN+rVV10": 5.65, "r²SCAN": 5.46, "PBEsol": 6.54, "LDA": 6.43}], "agreement": {"margin": 0.05, "all methods": {"on_each_member's_sign": {"agree": 3, "disagree": 0}, "on_each_pair's_order": {"agree": 3, "disagree": 0}}, "r²SCAN against r²SCAN+rVV10": {"on_each_member's_sign": {"agree": 3, "disagree": 0}, "on_each_pair's_order": {"agree": 3, "disagree": 0}, "mean_difference": -0.263, "mean_absolute_difference_as_percent_of_the_mean_size": 3.9, "mean_absolute_difference_in_changes_between_members_as_percent_of_their_mean_size": 4.9}, "PBEsol against r²SCAN+rVV10": {"on_each_member's_sign": {"agree": 3, "disagree": 0}, "on_each_pair's_order": {"agree": 3, "disagree": 0}, "mean_difference": 1.21, "mean_absolute_difference_as_percent_of_the_mean_size": 17.8, "mean_absolute_difference_in_changes_between_members_as_percent_of_their_mean_size": 23.0}, "LDA against r²SCAN+rVV10": {"on_each_member's_sign": {"agree": 3, "disagree": 0}, "on_each_pair's_order": {"agree": 3, "disagree": 0}, "mean_difference": 1.2, "mean_absolute_difference_as_percent_of_the_mean_size": 17.6, "mean_absolute_difference_in_changes_between_members_as_percent_of_their_mean_size": 32.3}}}, {"quantity": "the wurtzite phase's thickness coupling kt², in %", "methods_and_checks": ["DFT, for one domain at 0 K, from structures that the learned potential PET-MAD proposed. Each functional has its own relaxations. Against measurements, the coupling of stress-free cells in r²SCAN+rVV10 had errors of −4 to +94% (7 values) in AlN and its alloys."], "members": [{"member": "Mg", "r²SCAN+rVV10": 15.8, "r²SCAN": 14.8, "PBEsol": 17.5, "LDA": 18.4}, {"member": "Ca", "r²SCAN+rVV10": 10.8, "r²SCAN": 9.8, "PBEsol": 12.9, "LDA": 14.0}, {"member": "Zn", "r²SCAN+rVV10": 9.9, "r²SCAN": 9.3, "PBEsol": 11.1, "LDA": 11.6}], "agreement": {"margin": 0.15, "all methods": {"on_each_member's_sign": {"agree": 3, "disagree": 0}, "on_each_pair's_order": {"agree": 3, "disagree": 0}}, "r²SCAN against r²SCAN+rVV10": {"on_each_member's_sign": {"agree": 3, "disagree": 0}, "on_each_pair's_order": {"agree": 3, "disagree": 0}, "mean_difference": -0.867, "mean_absolute_difference_as_percent_of_the_mean_size": 7.1, "mean_absolute_difference_in_changes_between_members_as_percent_of_their_mean_size": 6.8}, "PBEsol against r²SCAN+rVV10": {"on_each_member's_sign": {"agree": 3, "disagree": 0}, "on_each_pair's_order": {"agree": 3, "disagree": 0}, "mean_difference": 1.67, "mean_absolute_difference_as_percent_of_the_mean_size": 13.7, "mean_absolute_difference_in_changes_between_members_as_percent_of_their_mean_size": 15.3}, "LDA against r²SCAN+rVV10": {"on_each_member's_sign": {"agree": 3, "disagree": 0}, "on_each_pair's_order": {"agree": 3, "disagree": 0}, "mean_difference": 2.5, "mean_absolute_difference_as_percent_of_the_mean_size": 20.5, "mean_absolute_difference_in_changes_between_members_as_percent_of_their_mean_size": 25.4}}}, {"quantity": "the wurtzite phase's C33, in GPa", "methods_and_checks": ["DFT, for one domain at 0 K, from structures that the learned potential PET-MAD proposed. Each functional has its own relaxations. Against measurements, the stiffness of stress-free cells in r²SCAN+rVV10 had errors of −16 to +14% (19 values) in AlN and its alloys."], "members": [{"member": "Mg", "r²SCAN+rVV10": 264.0, "r²SCAN": 266.0, "PBEsol": 238.0, "LDA": 248.0}, {"member": "Ca", "r²SCAN+rVV10": 249.0, "r²SCAN": 248.0, "PBEsol": 225.0, "LDA": 235.0}, {"member": "Zn", "r²SCAN+rVV10": 311.0, "r²SCAN": 311.0, "PBEsol": 285.0, "LDA": 300.0}], "agreement": {"margin": 1.5, "all methods": {"on_each_member's_sign": {"agree": 3, "disagree": 0}, "on_each_pair's_order": {"agree": 3, "disagree": 0}}, "r²SCAN against r²SCAN+rVV10": {"on_each_member's_sign": {"agree": 3, "disagree": 0}, "on_each_pair's_order": {"agree": 3, "disagree": 0}, "mean_difference": 0.333, "mean_absolute_difference_as_percent_of_the_mean_size": 0.4, "mean_absolute_difference_in_changes_between_members_as_percent_of_their_mean_size": 4.8}, "PBEsol against r²SCAN+rVV10": {"on_each_member's_sign": {"agree": 3, "disagree": 0}, "on_each_pair's_order": {"agree": 3, "disagree": 0}, "mean_difference": -25.3, "mean_absolute_difference_as_percent_of_the_mean_size": 9.2, "mean_absolute_difference_in_changes_between_members_as_percent_of_their_mean_size": 3.2}, "LDA against r²SCAN+rVV10": {"on_each_member's_sign": {"agree": 3, "disagree": 0}, "on_each_pair's_order": {"agree": 3, "disagree": 0}, "mean_difference": -13.7, "mean_absolute_difference_as_percent_of_the_mean_size": 5.0, "mean_absolute_difference_in_changes_between_members_as_percent_of_their_mean_size": 8.1}}}]}